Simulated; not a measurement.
{"formula": "InTaO4", "space_group": "P2/c", "property": "the elastic constants, and the bulk, shear and Young's moduli", "method": {"name": "small strains, starting from the crystal as relaxed in LDA", "program": "our DFT code", "run_in": "LDA", "as_run": ["Our DFT code strained the relaxed crystal, in LDA."], "in_general": "The cell is strained slightly along each independent direction, its atoms are relaxed, and the elastic constants are read from the stresses, in the ground state's own method and magnetic order. The moduli are Hill's means for a dense polycrystal at 0 K. They say how a perfect crystal gives at first, and nothing of when it yields or breaks. Our DFT code, VASP or ABINIT gives the forces and stresses, and our own scripts fit the constants to them. Outside our DFT code they also relax the atoms, and they correct VASP's stress for its cutoff."}, "notes": ["Our DFT code strained the relaxed crystal, in LDA."], "structure": {"cell": {"a": 4.796, "b": 5.746, "c": 5.118, "beta": 91.14}, "sites": [["In", "2e", 0, 0.1769, 0.25], ["Ta", "2f", 0.5, 0.6731, 0.25], ["O", "4g", 0.2398, 0.1189, 0.5988], ["O", "4g", 0.2849, 0.398, 0.0646]], "relaxed_in": "LDA", "starting_structure": "a measured one from the Crystallography Open Database"}, "values": {"bulk_modulus_in_GPa": 193, "shear_modulus_in_GPa": 75, "Young's_modulus_in_GPa": 198}, "notes_on_the_results": {"notes": ["Elastic constants in GPa (atoms relaxed under strains of about 1%, x along a and y in the plane of a and b): C₁₁ = 272, C₁₂ = 167, C₁₃ = 160, C₂₂ = 268, C₂₃ = 120, C₃₃ = 308, C₄₄ = 76.8, C₅₅ = 96.6, C₆₆ = 80.0, C₁₅ = 3.1, C₂₅ = −7.4, C₃₅ = 22.2, C₄₆ = −10.3.", "A polycrystal, by Hill's mean: bulk modulus 193 GPa, shear modulus 74.6 GPa, Young's modulus 198 GPa, Poisson's ratio 0.33."]}, "run_times": {"this_calculation": ["Our DFT code, LDA relaxation in a fixed cell for the elastic constants, 9 runs (12 atoms, 150 k-points): from 4 s (2 steps) to 49 s (8 steps) on 16 vCPUs, summing to 3.1 min."]}}